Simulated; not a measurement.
{"formula": "LaNi3", "space_group": "R-3m", "property": "magnetic ordering temperature, exchange couplings and magnons", "method": {"name": "r²SCAN linear response, with a classical Monte Carlo", "program": "The DFT code and UppASD 6.0.2"}, "notes": ["The spins are turned slightly, with all the electrons free to relax, and the energy is mapped on E = −Σ J e·e over pairs of unit vectors, so a positive J favours parallel spins.", "The Curie–Weiss temperature is much rougher than an ordering temperature, and can have the wrong sign where couplings compete.", "A coupling's neighbours are the number of such pairs that an atom of its first site has, on average.", "An element's sites are numbered as they come in the structure."], "caution": "Some of these results are doubtful; see the notes after them.", "values": {"curie_temperature_K": 34, "mean_field_temperature_K": 44, "curie_weiss_temperature_K": 44, "model_keeps_the_order": true, "magnon_bandwidth_meV": 257, "spin_wave_stiffness_meV_Å2": 432, "exchange_stiffness_pJ_per_m": 0.95, "mean_spins_with_what_they_induce_μB": {"Ni2": 0.16, "Ni3": 0.11}, "chief_couplings": [{"pair": "Ni2–Ni3", "distance_Å": 2.45, "neighbours": 3, "J_meV": 2.2}, {"pair": "Ni2–Ni3", "distance_Å": 2.47, "neighbours": 3, "J_meV": 1.28}, {"pair": "Ni2–Ni3", "distance_Å": 4.33, "neighbours": 6, "J_meV": 0.35}, {"pair": "Ni3–Ni3", "distance_Å": 2.5, "neighbours": 2, "J_meV": 0.32}, {"pair": "Ni3–Ni3", "distance_Å": 2.52, "neighbours": 2, "J_meV": 0.97}, {"pair": "Ni3–Ni3", "distance_Å": 3.98, "neighbours": 1, "J_meV": 0.08}, {"pair": "Ni3–Ni3", "distance_Å": 5.19, "neighbours": 1, "J_meV": 0.23}, {"pair": "Ni3–Ni3", "distance_Å": 5.19, "neighbours": 2, "J_meV": 0.03}, {"pair": "Ni3–Ni3", "distance_Å": 5.89, "neighbours": 2, "J_meV": 0.31}, {"pair": "Ni3–Ni3", "distance_Å": 5.89, "neighbours": 2, "J_meV": 0.14}, {"pair": "Ni2–Ni2", "distance_Å": 2.89, "neighbours": 3, "J_meV": 0.29}, {"pair": "Ni2–Ni2", "distance_Å": 5.01, "neighbours": 6, "J_meV": 0.2}]}, "structure": {"cell": {"a": 5.013, "c": 24.851}, "sites": [["La", "3a", 0, 0, 0], ["La", "6c", 0, 0, 0.1378], ["Ni", "3b", 0, 0, 0.5], ["Ni", "6c", 0, 0, 0.3324], ["Ni", "18h", 0.1674, 0.8326, 0.2533]], "relaxed_in": "r²SCAN", "starting_structure": "a measured one from the Crystallography Open Database"}, "ground_state": {"method": "r²SCAN", "program": "dft", "energy_above_hull_meV_per_atom": 7, "magnetic_order": "ferromagnetic", "kind_of_order_is_decided_in_this_method": false}, "notes_on_the_results": {"notes": ["No d or f shell in it has a moment of over 0.25 μB, so the model takes the atoms with the largest moments for its spins. Such moments needn't act as rigid spins, so its temperatures may be far off.", "In this calculation it is a metal.", "All of one atom's couplings add up to: Ni2 +15.9, Ni3 +9.04 meV. The model fades them out between 12 and 24 Å, and each sum is of the faded ones, though the chief couplings are given whole.", "In the model this order is stable against every small turn, so no spiral, canting or other order lies lower.", "Moments this small change their size as they turn, which the model leaves out, so the temperatures may be wrong by a factor of two or more.", "The magnons are from linear spin-wave theory without anisotropy. Their stiffness is the geometric mean of three principal values that run from 350 to 480 meV Å². The higher magnons would be broadened by the electrons' spin flips. The model holds these small moments at a fixed size, so its magnons may be far off.", "The response is on a k-mesh of 500 points, with a smearing of 0.1 eV.", "A metal's distant couplings converge slowly. In our test on 142 metals of up to 16 atoms, by the force theorem, a k-mesh 1.5 times as fine, with the couplings faded out by 36 Å, changed the mean-field temperature by a median 1%. It changed those stiffnesses and magnon speeds that we would give as values by a median 3%, and one in ten by over 14%, and it reversed the order's stability against small turns in 9 of the metals.", "The remaining notes are on the crystal's structure and ground state.", "The magnetic order is undecided, since the lowest states are too close to rank with confidence. DFT often gives a metal weak moments that the real one lacks, so this one's may not be real."]}, "run_times": {"this_property": ["r²SCAN single point (12 atoms, 108 k-points, spin-polarised, light settings): 10 s on 4 vCPUs (AMD EPYC).", "r²SCAN single point with exchange couplings (12 atoms, 500 k-points, spin-polarised): 14 min on 16 vCPUs (Intel Xeon).", "UppASD, classical Heisenberg Monte Carlo temperature scan with the model's ground state and spin waves (8 spins and 10,232 couplings per cell, supercells of some thousands of spins): 6.3 min on 4 vCPUs (AMD EPYC).", "Together these used 4.1 vCPU-hours."]}}